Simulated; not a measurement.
{"formula": "Li4FeVTe2O12", "space_group": "P1", "property": "band gap", "method": {"name": "HSE06, without phonons or spin–orbit coupling, but for the values that name the coupling", "program": "dft", "known_error": "In our tests on 44 magnetic insulators of 3d metals, HSE06 missed the measured gap, mostly an edge of absorption, by 0.7 eV on average, and was usually too wide."}, "notes": ["Excitations within a partly filled d shell can absorb light far below this gap.", "That is with the moments along c, and is only an estimate, since a magnet's band edges may be other states in the two methods.", "The remaining notes are on the crystal's structure and ground state.", "r²SCAN+U can choose the wrong magnetic order, or give one to a crystal that really has none."], "structure": {"cell": {"a": 5.028, "b": 5.317, "c": 7.372, "alpha": 94.23, "beta": 90.1, "gamma": 90.23}, "sites": [["Li", "1a", 0, 0, 0], ["Li", "1a", 0.0001, 0.9767, 0.496], ["Li", "1a", 0.4942, 0.4701, 0.011], ["Li", "1a", 0.5028, 0.4959, 0.4818], ["Fe", "1a", 0.4993, 0.0553, 0.211], ["V", "1a", -0.0007, 0.5467, 0.7207], ["Te", "1a", 0.0076, 0.5669, 0.2177], ["Te", "1a", 0.4953, 0.0535, 0.7059], ["O", "1a", 0.13, 0.5908, 0.4607], ["O", "1a", 0.1726, 0.8918, 0.7619], ["O", "1a", 0.1889, 0.2723, 0.1329], ["O", "1a", 0.2982, 0.755, 0.1287], ["O", "1a", 0.3019, 0.3937, 0.7632], ["O", "1a", 0.3739, 0.0987, 0.4675], ["O", "1a", 0.6256, 0.0943, 0.9432], ["O", "1a", 0.6843, 0.3992, 0.2537], ["O", "1a", 0.6968, 0.768, 0.6277], ["O", "1a", 0.8062, 0.279, 0.6371], ["O", "1a", 0.8336, 0.8859, 0.2526], ["O", "1a", 0.8751, 0.5793, 0.9383]], "relaxed_in": "r²SCAN+U (U = 2.5 eV on Fe and 1 eV on V)", "starting_structure": "a calculated one from the Alexandria database"}, "values": {"band_gap_eV": 2.73, "gap_type": null, "least_direct_gap_eV": null, "band_gap_with_spin_orbit_eV": 2.73, "sizes_of_the_largest_moments_within_atomic_spheres_μB": {"Fe": 4.01}}, "ground_state": {"method": "r²SCAN+U", "program": "dft", "energy_above_hull_meV_per_atom": 47, "band_gap_eV": 1.73, "band_gap_with_spin_orbit_eV": 1.73, "magnetic_order": "antiferromagnetic"}, "notes_on_the_results": {"notes": ["Whether the gap is direct is left open, since the calculated cell, of 40 atoms, is nearly 4 copies of a smaller one, whose bands it folds together.", "Spin–orbit coupling doesn't change the gap in r²SCAN+U on this structure, and so is taken not to change HSE06's."]}, "run_times": {"this_property": ["HSE06 single point with band energies (40 atoms, 3×3×3 k-mesh, bands at 9 k-points, spin-polarised): 6.5 min on 16 vCPUs (Intel Xeon)."]}}